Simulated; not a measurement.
{"formula": "Cu2ZnSiSe2S2", "space_group": "Fmm2", "property": "surface energy and band edges", "of": {"face": "(0 1 0)", "terminations": ["ZnSiS2, with Se at 1.82 Å beneath it as cut", "Se, with 2 Cu at 0.10 Å beneath it as cut"]}, "method": {"name": "r²SCAN on a slab", "program": "dft"}, "notes": ["The cut breaks 4.9 Cu–S (2.27 Å), 2.5 Si–Se (2.29 Å) and 2.5 Zn–Se (2.45 Å) bonds per nm², for the two new faces together.", "The slab's two sides differ, so its energy and stress are their means, and any pair of numbers is in the order of the terminations.", "The slab is bare and stoichiometric. A learned potential (PET-OMat) chose its cut.", "The remaining notes are on the crystal's structure and ground state.", "r²SCAN puts Cu's and Ag's filled d levels too high, so such a compound's gap is typically 0.6 to 1.1 eV too narrow, and can close."], "caution": "Some of these results are doubtful; see the notes after them.", "structure": {"cell": {"a": 7.535, "b": 7.652, "c": 10.792}, "sites": [["Cu", "8b", 0.25, 0.25, 0], ["Zn", "4a", 0, 0, 0.2303], ["Si", "4a", 0, 0, 0.7315], ["Se", "8c", 0, 0.2376, 0.8604], ["S", "8d", 0.232, 0, 0.6124]], "relaxed_in": "r²SCAN", "starting_structure": "a calculated one from the Open Quantum Materials Database", "slab": {"atoms": 40, "thickness_A": 19.1, "surface_cell": {"a": 6.58, "b": 6.58, "gamma": 110.2}}}, "values": {"mean_surface_energy_J_per_m2": null, "ionisation_energy_eV": null, "electron_affinity_eV": null}, "ground_state": {"method": "r²SCAN", "program": "dft", "energy_above_hull_meV_per_atom": 14, "magnetic_order": "none"}, "notes_on_the_results": {"notes": ["As cut, the slab has an electric field inside, from a polar cut or from charge that passes between its sides, and it wasn't relaxed. Another termination of this face needn't have one. Such a field tilts a slab's levels, and makes its energy depend on its thickness. So its figures are unreliable, and none is given as a value."], "on_the_method": {"known_error": "None applies, since it gives no value."}}, "run_times": {"this_property": ["The learned potential PET-OMat, first guess at the structure, which DFT may not use (8 atoms): 9 s on 4 vCPUs (AMD EPYC).", "The learned potential PET-OMat, screening and relaxations of candidate slabs, 4 runs (at most 128 atoms): from 57 s (1 face) to 4.2 min (13 faces) on 16 vCPUs, summing to 7.5 min.", "r²SCAN single point, 7 runs: from 19 s (32 atoms, 16 k-points, cell with vacuum) to 7.2 min (80 atoms, 54 k-points, cell with vacuum) on 16 vCPUs (AMD EPYC), summing to 13 min.", "r²SCAN single point, 4 runs: from 19 s (8 atoms, 80 k-points) to 68 s (24 atoms, 16 k-points, cell with vacuum) on 4 vCPUs (AMD EPYC), summing to 2.5 min.", "r²SCAN relaxation in a fixed cell, 4 runs (6 k-points, cell with vacuum): from 24 s (32 atoms, 6 steps) to 96 s (80 atoms, 6 steps) on 16 vCPUs (AMD EPYC), summing to 3.3 min.", "r²SCAN single point, 12 runs: from 17 s (32 atoms, 8 k-points, cell with vacuum) to 6.5 min (96 atoms, 36 k-points, cell with vacuum) on 16 vCPUs (AMD EPYC), summing to 16 min.", "r²SCAN single point, 5 runs: from 7 s (8 atoms, 72 k-points) to 29 s (8 atoms, 216 k-points) on 4 vCPUs (AMD EPYC), summing to 80 s.", "r²SCAN single point with band energies, 3 runs (cell with vacuum): from 60 s (40 atoms, 16 k-points, bands at 20 k-points) to 2.8 min (80 atoms, 8 k-points, bands at 17 k-points) on 16 vCPUs (AMD EPYC), summing to 5.2 min.", "HSE06 single point with band energies (8 atoms, 5×5×5 k-mesh, bands at 3 k-points): 40 s on 16 vCPUs (AMD EPYC).", "r²SCAN single point with band energies, 2 runs (8 atoms, bands at 1 k-point): 12 s (4×4×4 k-mesh) and 18 s (5×5×5 k-mesh) on 4 vCPUs (AMD EPYC).", "HSE06 single point, 3 runs (cell with vacuum): from 22 s (24 atoms, 4 k-points) to 98 s (48 atoms, 4 k-points) on 16 vCPUs (AMD EPYC), summing to 3.3 min.", "r²SCAN relaxation in a fixed cell, 2 runs (9 k-points, cell with vacuum): 24 s (24 atoms, 5 steps) and 42 s (40 atoms, 6 steps) on 16 vCPUs (AMD EPYC).", "Together these used 14 vCPU-hours.", "These runs were for 6 cuts of its faces together."]}}